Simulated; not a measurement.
{"formula": "LaGaO3", "space_group": "Pnma", "property": "how the gap and the moments change with volume and pressure", "method": {"name": "a calculation under pressure, starting from the crystal as relaxed in PBE+D3", "program": "our DFT code", "run_in": "PBE+D3", "as_run": ["Our DFT code calculated the response to pressure, in PBE+D3."], "in_general": "The crystal is held at 2% less and more volume, or 1% if its gap is narrow, with its shape and atoms relaxed, in the ground state's own method and magnetic order. The gap is that method's own, and not a hybrid's. No slope counts where the two sides differ widely, as when another band edge or spin state takes over. Our DFT code or VASP gives each cell's forces, stress, moments and levels. Our DFT code relaxes the atoms, and our own scripts do so for VASP, whose stress they correct for its cutoff. They also choose the cells and take differences."}, "values": {"gap's_slope_with_the_logarithm_of_the_volume_in_eV": -10.13, "gap's_slope_with_pressure_in_meV_per_GPa": 62.6, "least_direct_gap's_slope_with_the_logarithm_of_the_volume_in_eV": -10.32, "growth_of_the_moments_for_1%_more_volume_in_%": null, "bulk_modulus_under_hydrostatic_pressure_in_GPa": 162}, "structure": {"cell": {"a": 5.536, "b": 7.82, "c": 5.531}, "sites": [["La", "4c", 0.0297, 0.25, 0.4931], ["Ga", "4a", 0, 0, 0], ["O", "4c", -0.0128, 0.25, 0.9252], ["O", "8d", 0.218, 0.5402, 0.7187]], "relaxed_in": "PBE+D3", "starting_structure": "a measured one from the Crystallography Open Database"}, "notes_on_the_results": {"notes": ["Our DFT code calculated the response to pressure, in PBE+D3.", "Under pressure: with 2% less and more volume (steps of 0.02 in ln V), and the shape and atoms relaxed, the pressure changes by +3.38 and −3.09 GPa, which is a bulk modulus of 162 GPa. Each 1% of volume changes a by 0.42%, b by 0.35% and c by 0.23%.", "The PBE+D3 gap changes by +205 meV when squeezed and by −200 meV when stretched, so dE/d ln V is −10.13 eV and dE/dP is 62.6 meV per GPa.", "The least direct gap changes by +209 meV when squeezed and by −204 meV when stretched, so its dE/d ln V is −10.32 eV and its dE/dP is 63.8 meV per GPa."]}, "run_times": {"this_calculation": ["Our DFT code, PBE+D3 relaxation in a fixed cell, 6 runs (20 atoms, 150 k-points): from 3 s (1 step) to 29 s (5 steps) on 16 vCPUs (AMD EPYC), summing to 1.7 min.", "Our DFT code, PBE+D3 single point with band energies, 3 runs (20 atoms, 36 k-points): from 10 s (bands at 45 k-points) to 20 s (bands at 41 k-points) on 4 vCPUs, summing to 40 s.", "Together these used 29 vCPU-minutes."]}}